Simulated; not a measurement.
{"step": "Ni(EtCp)* + O* → Ni* + cyclo[C(CH2CH3)(O)CHCHCHCH]*", "abbreviations": {"EtCp": "ethylcyclopentadienyl, C7H9"}, "face": "Ni(111)", "about": "Part of a network of reactions for the thermal atomic layer deposition of Ni on itself. The slab was cut from the crystal at rev-vdW-DF2's lattice (a = 3.497 Å), and is 6.1 Å thick, with its lowest 50% of atoms held. It's a magnet in rev-vdW-DF2, with up to 0.7 μB on an atom, and the learned potentials that proposed its structures take no spin. In rev-vdW-DF2's tests of this slab with Cl, CO and an adatom, a finer k-mesh than the energies' moved an energy of adsorption by up to 0.01 eV (0.8%), a wider cell (where the site was the same) by 0.007 eV (0.4%), and more held layers by 0.01 eV (0.6%), where the percentages are of those energies' mean size. r²SCAN+rVV10 makes the clean slab a stronger magnet than rev-vdW-DF2 does (0.81 μB an atom against 0.65), and can stand apart on it: counted from CH₄ and H₂, it puts a C atom 0.48 eV higher, against at most 0.13 on the pure metals without spin.", "method": "Plane-wave PAW DFT in our DFT code. rev-vdW-DF2 made the structures and vibrations, from starts that learned potentials proposed, and r²SCAN+rVV10, optB88-vdW and RPBE are single points on those structures. optB88-vdW is close kin to rev-vdW-DF2, so their agreement shows little, and RPBE has no dispersion, so it binds large fragments too weakly. A star marks what is adsorbed. Each fragment is alone in its cell on a clean face, where a film that grows is crowded and rough. Energies are electronic, with no zero-point energy unless they say so. The slab is Ni64, with its lowest 32 atoms held, in a cell of 0.85 nm² by 25 Å, with a dipole correction. Its k-mesh is 2×2 shifted for structures and 3×3 shifted for energies, which are extrapolated from a Gaussian smearing of 0.2 eV. Each energy had a search for lower electronic states. rev-vdW-DF2's also tested for a magnet, and the other methods have spin only where it found one. Wavenumbers are with the slab held still, so by the reduced mass the stretch of a bond to one of its atoms is too low, by up to about half where that atom is much the lighter. Reactants and products are each at their lowest found, and apart, from runs that aren't among those timed here. Atoms count as bonded within 1.22 times the sum of their covalent radii plus 0.1 Å, and hollows of different stacking aren't told apart.", "search": "The learned potential PET-MAD began 64 scans, and refined the lowest. Another learned potential climbed from 32 copies of the lowest tops. DFT tried 3 of the lowest paths, and a lower one may exist. Moves between sites and conformers are taken to be faster than the step. One calculator jumped between all these structures, which is the likely cause of any warning on its trajectory's energy.", "known_errors": ["Against 15 barriers of small molecules on Ru, Rh, Ir and NiAl, derived from measurements (three are those of functionals that match molecular beams, one of them RPBE), the mean absolute error was 0.41 eV (46% of the mean size) in rev-vdW-DF2, 0.50 (55%) in r²SCAN+rVV10, 0.35 (39%) in optB88-vdW and 0.16 (18%) in RPBE. On average rev-vdW-DF2 put the 7 from the gas 0.56 eV (77%) too low, the 5 splittings on the surface 0.29 eV (31%) too low and the 3 recombinations 0.28 eV (22%) too high. In rev-vdW-DF2, 29 differences between them of over 0.2 eV (0.87 on average) were 58% off, and 86% had the right sign. So rev-vdW-DF2 missed our pass mark (0.2 eV and 25%, with differences under 50% off and 85% right in sign). RPBE met it. Trends between faces are barely tested. No measured case had a halogen, a precursor or a large ligand, or was on Mo or a silicide.", "In all 26 whole reactions that were checked against tabulated enthalpies (of metal halides, carbonyls and RuO₄), all four methods put the way from the gaseous precursor to the film too far uphill, by a mean 1.6 to 1.9 eV a molecule (47% to 57% of the mean size). Their spread doesn't show this error, and how it's shared among the steps is unknown.", "A random 162 steps were searched again on PET-MAD alone, about three times as hard and from another seed. In rev-vdW-DF2 its top was over 0.1 eV lower (about 14% of a typical barrier) in 24, and that much higher in 11. Only 10 of the lower ones were converged saddles that lead to the products, and those were at most 0.5 eV lower.", "As a test of the program alone, VASP made r²SCAN+rVV10 single points on the same structures for 1099 steps of smaller fragments without spin. Its barriers differed from our DFT code's by a mean 0.004 eV (0.6% of their mean size), and by at most 0.03."], "outcome": "The top is a saddle that was converged on DFT's forces, with a negative curvature along its mode. DFT relaxations from its two sides gave the structures before and after it. Those could stop at 0.05 eV/Å, so either may be a shelf and no true minimum. It's the highest point of a path of several stages, not all of which DFT followed.", "top_above_the_reactants_eV": {"r²SCAN+rVV10": 1.87, "optB88-vdW": 2.04, "RPBE": 2.71}, "reaction_energy_eV": {"rev-vdW-DF2": 1.26, "r²SCAN+rVV10": 1.29, "optB88-vdW": 1.34, "RPBE": 1.81, "range": "0.55 eV, 39% of their mean size (0.08 eV without RPBE)", "signs": "agree"}, "rates": {"about": "By transition-state theory, at kT/h over the highest in free energy of the top and the two sides, with no tunnelling, diffusion or count of equivalent paths. Where two fragments meet, a constant is per site, and is to be multiplied by both coverages. The adsorbate's atoms vibrate harmonically on a rigid slab, with imaginary modes and those under 50 cm⁻¹ raised to that, which understates the entropy of what is loosely bound.", "°C": [200, 300, 400], "forward": {"rev-vdW-DF2_zero_point_change_to_the_top_eV": -0.09, "rev-vdW-DF2_prefactor_over_the_top_at_300_°C_per_s": "9.6e+11", "log10_rate_constant_per_s": {"rev-vdW-DF2": [-7.7, -4.2, -1.8], "r²SCAN+rVV10": [-7.1, -3.7, -1.4], "optB88-vdW": [-8.9, -5.2, -2.6], "RPBE": [-16.0, -11.1, -7.6], "range": [8.9, 7.4, 6.2], "range_without_RPBE": [1.8, 1.5, 1.2]}}, "backward": {"rev-vdW-DF2_zero_point_change_to_the_top_eV": -0.06, "rev-vdW-DF2_prefactor_over_the_top_at_300_°C_per_s": "8.9e+12", "log10_rate_constant_per_s": {"rev-vdW-DF2": [6.4, 7.6, 8.4], "r²SCAN+rVV10": [7.3, 8.3, 9.1], "optB88-vdW": [6.0, 7.3, 8.2], "RPBE": [4.0, 5.6, 6.8], "range": [3.3, 2.7, 2.3], "range_without_RPBE": [1.3, 1.0, 0.9]}}}, "in_rev-vdW-DF2": {"apart": {"Ni(EtCp)*": "Ni to 3 Ni", "O*": "O to 3 Ni", "Ni*": "Ni to 3 Ni", "cyclo[C(CH2CH3)(O)CHCHCHCH]*": "O to 2 Ni; C to 1 Ni (×4)"}, "along_the_path": {"before": {"eV_against_the_top_on_the_structures_mesh": -1.56, "parting_Ni1–C2_Å": 2.31, "forming_C9–O18_Å": 3.56, "bonded": "Ni to 3 Ni; C to 1 Ni (×5); O to 3 Ni"}, "top": {"eV_against_the_top_on_the_structures_mesh": 0.0, "parting_Ni1–C2_Å": 5.19, "forming_C9–O18_Å": 1.87, "bonded": "Ni to 3 Ni; C to 1 Ni (×5); O to 3 Ni"}, "after": {"eV_against_the_top_on_the_structures_mesh": -0.38, "parting_Ni1–C2_Å": 5.45, "forming_C9–O18_Å": 1.44, "bonded": "Ni to 3 Ni; C to 1 Ni (×4); C to 2 Ni; O to 2 Ni"}}, "at_the_top": {"bonds_to_the_slab_Å": {"Ni1–Ni(s)": [2.28, 2.28, 2.3], "C9–Ni(s)": [2.28], "C10–Ni(s)": [2.13], "C12–Ni(s)": [2.0], "C14–Ni(s)": [2.0], "C16–Ni(s)": [2.12], "O18–Ni(s)": [1.89, 1.9, 1.92]}, "own_bonds_Å": {"C2–C6": 1.53, "C6–C9": 1.52, "C9–C10": 1.5, "C10–C12": 1.45, "C12–C14": 1.47, "C9–C16": 1.5, "C14–C16": 1.46}, "bader_charge_e": -0.99, "bader_charges_e": {"Ni1": -0.0, "C2": 0.03, "C6": 0.08, "C9": 0.12, "C10": -0.16, "C12": -0.11, "C14": -0.11, "C16": -0.16, "O18": -0.88}, "work_function_eV": {"clean": 5.33, "with_it": 3.89}, "d_band_centre_of_the_bonded_atoms_when_clean_eV": -1.46, "moment_of_the_cell_μB": {"clean": 41.45, "with_it": 41.29}, "largest_move_of_a_slab_atom_Å": 0.14, "wavenumbers_cm-1": "305i 77 94 101 104 116 125 191 202 218 225 277 339 373 395 435 448 543 580 656 702 742 754 770 782 866 876 933 955 962 1015 1034 1037 1078 1153 1196 1248 1256 1293 1300 1320 1361 1408 1445 1451 2886 2950 2963 3007 3014 3030 3035 3067 3077", "structure_Å": "Ni1 0.00 0.00 1.76; C2 -4.36 1.81 3.91; H3 -4.80 1.70 4.91; H4 -3.38 1.31 3.92; H5 -5.00 1.30 3.18; C6 -4.23 3.29 3.57; H7 -3.60 3.80 4.33; H8 -5.21 3.79 3.60; C9 -3.59 3.62 2.23; C10 -3.45 5.09 1.94; H11 -4.20 5.77 2.35; C12 -2.03 5.40 2.04; H13 -1.64 6.31 2.50; C14 -1.28 4.13 2.04; H15 -0.30 4.03 2.49; C16 -2.24 3.04 1.95; H17 -2.00 2.05 2.35; O18 -4.97 2.84 1.26; Ni(s) -0.01 1.43 -0.02; Ni(s) 1.23 -0.72 -0.02; Ni(s) -1.30 -0.75 0.02; Ni(s) -3.74 3.55 -0.04; Ni(s) -2.51 5.71 0.13; Ni(s) -1.25 3.53 0.13; Ni(s) -4.97 1.36 0.07; Ni(s) -6.25 3.58 0.08"}}, "run_times": ["a search for a fragment's poses with the learned potential PET-MAD (81 atoms): 590 s on 16 vCPUs (AMD EPYC).", "a search for a step's saddles with the learned potential PET-MAD (82 atoms): 4,868 s on 16 vCPUs (AMD EPYC).", "rev-vdW-DF2 search for a saddle and its ends in our DFT code, with the learned potential PET-MAD choosing the steps (82 atoms): 3,122 s on 16 vCPUs (AMD EPYC).", "rev-vdW-DF2 relaxation of a slab in our DFT code (64 atoms): 78 s on 16 vCPUs (AMD EPYC).", "rev-vdW-DF2 single point on a slab in our DFT code, with a search for lower electronic states, 3 runs (64 to 82 atoms): 123 to 237 s each on 16 vCPUs (AMD EPYC).", "r²SCAN+rVV10 single point on a slab in our DFT code, with a search for lower electronic states, 2 runs (64 to 82 atoms): 617 to 859 s each on 16 vCPUs (AMD EPYC).", "optB88-vdW single point on a slab in our DFT code, with a search for lower electronic states, 2 runs (64 to 82 atoms): 260 to 463 s each on 16 vCPUs (AMD EPYC, Intel Xeon).", "RPBE single point on a slab in our DFT code, with a search for lower electronic states, 2 runs (64 to 82 atoms): 187 to 318 s each on 16 vCPUs (Intel Xeon).", "searches for saddles and their ends with a learned potential, and not DFT (82 atoms): 33 s on one shared H100.", "rev-vdW-DF2 force constants of an adsorbate by finite differences in our DFT code, 3 runs (82 atoms): 784 to 1,026 s each on 16 vCPUs (AMD EPYC)."]}